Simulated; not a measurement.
{"formula": "LiFeMoO4Cl", "space_group": "P2_1/m", "property": "dielectric response", "method": {"name": "r²SCAN+U (U = 2.5 eV on Fe and 2.7 eV on Mo) finite displacements for the vibrations and the Born charges, by forces and Berry phases, and HSE06 perturbation theory for the electronic permittivity, at 0 K, in its magnetic order", "program": "dft", "known_error": "In our tests of this method on magnetic insulators in which HSE06 gave a value, most of them with a U, the electronic permittivity was typically 5% from the measured one (12 crystals, whose mean errors reached 10%), and the static one typically 7% (15, many measured at room temperature, whose mean errors reached 21%)."}, "notes": ["Perturbation theory here doesn't take r²SCAN with spin, so the electronic permittivity is HSE06's, on the same structure.", "The indices and the reflectance, at normal incidence, hold well below the gap and above the vibrations, and the polarisability is by Clausius and Mossotti's relation. A single permittivity is a mean over directions, and the single index and the reflectance follow from the mean electronic permittivity. The principal indices are listed lowest first, and the birefringence is their spread.", "Tensors have x along a and y in the plane of a and b, and a Born tensor is that of the atom at its site's listed position, with a row for each direction of the field. An element's sites are numbered in the structure's order.", "The listed frequencies are harmonic, at Γ and transverse, with each degenerate set given once. Stability away from Γ wasn't calculated.", "The remaining notes are on the crystal's structure and ground state.", "In our tests on oxides, the gap in r²SCAN with a U missed measured ones by 0.5 eV on average, and was about as often too wide as too narrow.", "r²SCAN+U can choose the wrong magnetic order, or give one to a crystal that really has none."], "values": {"static_permittivity": 8.59, "electronic_permittivity": 3.37, "ionic_permittivity": 5.21, "refractive_index": 1.84, "principal_refractive_indices": [1.778, 1.861, 1.867], "birefringence": 0.089, "reflectance_below_the_gap": 0.087, "electronic_polarisability_Å3_per_formula_unit": 13.0, "static_permittivity_tensor": [[8.48, 0, -0.53], [0, 10.1, 0], [-0.53, 0, 7.18]], "electronic_permittivity_tensor": [[3.16, 0, -0.01], [0, 3.46, 0], [-0.01, 0, 3.49]], "born_charges_e": [{"site": "Li", "mean": 1.29, "tensor": [[1.46, 0.24, 0.15], [-0.21, 1.23, -0.08], [-0.08, -0.1, 1.18]]}, {"site": "Fe", "mean": 2.72, "tensor": [[2.34, 0, -0.08], [0, 3.37, 0], [0.11, 0, 2.46]]}, {"site": "Mo", "mean": 4.09, "tensor": [[3.27, 0, -0.03], [0, 4.59, 0], [-0.23, 0, 4.39]]}, {"site": "O1", "mean": -1.76, "tensor": [[-1.83, 0, 0.8], [0, -0.98, 0], [1.36, 0, -2.47]]}, {"site": "O2", "mean": -1.46, "tensor": [[-0.74, 0, -0.39], [0, -0.71, 0], [-0.78, 0, -2.94]]}, {"site": "O3", "mean": -1.86, "tensor": [[-1.38, -0.65, -0.23], [-1.17, -3.28, -0.22], [-0.22, -0.18, -0.91]]}, {"site": "Cl", "mean": -1.17, "tensor": [[-1.75, 0, 0.01], [0, -0.94, 0], [0.07, 0, -0.81]]}], "infrared_active_frequencies_cm-1": [113, 114, 142, 149, 157, 170, 205, 213, 238, 252, 254, 276, 305, 314, 314, 346, 349, 353, 377, 427, 809, 825, 898, 947], "permittivity_that_each_adds": [0.0, 0.18, 0.39, 1.1, 0.01, 0.23, 0.2, 0.15, 0.59, 0.46, 0.19, 0.13, 0.24, 0.03, 0.09, 0.21, 0.07, 0.07, 0.1, 0.14, 0.33, 0.19, 0.06, 0.05], "other_optical_frequencies_cm-1": [82, 90, 91, 104, 114, 123, 138, 148, 159, 218, 243, 292, 311, 329, 350, 366, 394, 767, 812, 868, 947], "highest_polar_longitudinal_frequency_cm-1": 983}, "structure": {"cell": {"a": 5.061, "b": 6.879, "c": 7.094, "beta": 91.85}, "sites": [["Li", "2a", 0, 0, 0], ["Fe", "2e", 0.3193, 0.25, 0.2505], ["Mo", "2e", 0.5002, 0.25, 0.7632], ["O", "2e", 0.2467, 0.25, 0.9316], ["O", "2e", 0.3526, 0.25, 0.5389], ["O", "4f", 0.2975, 0.5396, 0.2058], ["Cl", "2e", 0.8119, 0.25, 0.2261]], "relaxed_in": "r²SCAN+U (U = 2.5 eV on Fe and 2.7 eV on Mo)", "starting_structure": "a measured one from the Crystallography Open Database"}, "ground_state": {"method": "r²SCAN+U", "program": "dft", "energy_above_hull_meV_per_atom": 0, "magnetic_order": "antiferromagnetic"}, "notes_on_the_results": {"notes": ["Of the 5.21 that the ions add to the mean permittivity, 1.10 comes from the vibration at 149 cm⁻¹ (kinetic energy 38% O, 25% Fe, 22% Li and 15% Cl), 0.59 from that at 238 cm⁻¹ (79% Cl) and 0.46 from that at 252 cm⁻¹ (33% Li, 26% Fe, 23% O and 14% Mo). The lowest vibration that adds 0.1 or more is at 114 cm⁻¹ (51% Cl, 28% Fe and 14% Mo), and adds 0.18. The polar vibrations' mean frequency, weighted by what each adds and taken over inverse squares, is 199 cm⁻¹.", "The lowest optical vibration's kinetic energy is 39% Mo, 30% O and 27% Cl, and the highest one's 92% O.", "The structure's symmetry forbids piezoelectricity.", "A comparison in PBEsol, with a U of 3.5 eV on Fe and 4.38 eV on Mo, on the crystal relaxed again, gave no result. One of its runs stopped before its end. That relaxation, and any run in PBEsol with phonons or Berry phases, count in this record's times, but not in its values."]}, "run_times": {"this_property": ["r²SCAN+U finite-difference Γ-point phonons with their ground state (32 atoms, 36 k-points, spin-polarised): 2.4 h on 16 vCPUs (Intel Xeon).", "r²SCAN+U single point with Berry-phase polarisation, 30 runs (32 atoms, 60 k-points, spin-polarised): 23 s to 3.6 min each on 16 vCPUs, summing to 41 min.", "HSE06 single point (32 atoms, 8 k-points, spin-polarised): 4.1 min on 16 vCPUs (Intel Xeon).", "HSE06 DFPT permittivity and Born charges with their ground state (32 atoms, 8 k-points, further k-points of its own for the field's response, spin-polarised): 6.4 min on 32 vCPUs (AMD EPYC).", "PBEsol+U single point, 3 runs (32 atoms, spin-polarised): from 29 s (24 k-points) to 63 s (90 k-points) on 4 vCPUs (Intel Xeon), summing to 2.1 min.", "PBEsol+U search for the lowest filling of the orbitals (32 atoms, 8 k-points, spin-polarised, light settings): 57 s on 4 vCPUs (Intel Xeon 6975P-C).", "PBEsol+U relaxation (32 atoms, 24 k-points, spin-polarised, 7 steps): 44 s on 16 vCPUs (Intel Xeon).", "PBEsol+U single point with band energies, 2 runs (32 atoms, 90 k-points, spin-polarised): 56 s (bands at 15 k-points) and 2.3 min (bands at 70 k-points) on 4 vCPUs (Intel Xeon).", "PBEsol+U DFPT Γ-point phonons, permittivity and Born charges with their ground state, unfinished (32 atoms, 36 k-points, spin-polarised): 90 min on 16 vCPUs (Intel Xeon).", "Together these used 78 vCPU-hours."]}}